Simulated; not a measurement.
{"formula": "SrCeCuSe2S", "space_group": "Cmcm", "property": "magnetic ground state among collinear orders", "method": {"name": "r²SCAN+rVV10", "program": "dft", "known_error": "On compounds of Ce, Yb and the actinides in our tests, it told rightly whether a magnet has a net moment or is an antiferromagnet in 29 of 41, and gave moments to 30 of 43 that have no magnetic order. Its competing phases and elements may have used any of our builds. Put on one zero, their energies agreed within 0.13 meV per atom in nine of ten, but about one magnetic run in fifty ended in another state."}, "notes": ["The moments are spins alone, and a site's is that within a sphere whose radius is about 0.4 of its atom's shortest bond.", "r²SCAN leaves the 4f electron of trivalent Ce at the Fermi level, which can make an insulator a metal. A partly filled 4f shell has several states in r²SCAN, and a calculation can end in one that is up to 0.1 eV per atom above the lowest.", "Beside the open 4f shell of trivalent Ce, Eu or Yb, the gap in r²SCAN+rVV10 usually opens at the 4f levels, and was 4 to 8 times too narrow in our tests on five oxides.", "The moment on Ce is the spin alone, without the orbital moment, which opposes the spin and is usually larger."], "caution": "Some of these results are doubtful; see the notes after them.", "structure": {"cell": {"a": 4.118, "b": 13.273, "c": 10.702}, "sites": [["Sr", "4c", 0, 0.2624, 0.25], ["Ce", "4a", 0, 0, 0], ["Cu", "4c", 0, 0.5278, 0.25], ["Se", "8f", 0, 0.3534, 0.5749], ["S", "4c", 0, 0.9298, 0.25]], "relaxed_in": "r²SCAN+rVV10", "starting_structure": "a calculated one from the Open Quantum Materials Database"}, "values": {"magnetic_order": "antiferromagnetic", "kind_of_order_is_decided_in_this_method": false, "net_moment_μB_per_formula_unit": 0.0, "site_moments_μB": {"Ce": [1.0, -1.0]}, "list_of_orders": [{"order": "the ground state's order (spins opposed in all of the Ce–Ce pairs at 4.12 Å and all at 5.35 Å)", "energy_meV_per_magnetic_atom": -1.1}, {"order": "spins opposed in all of the Ce–Ce pairs at 4.12 Å and half at 5.35 Å", "energy_meV_per_magnetic_atom": -1.0}, {"order": "spins opposed in half of the Ce–Ce pairs at 4.12 Å and half at 5.35 Å", "energy_meV_per_magnetic_atom": -0.9}, {"order": "spins opposed in all of the Ce–Ce pairs at 4.12 Å and none at 5.35 Å", "energy_meV_per_magnetic_atom": -0.6}, {"order": "parallel spins", "energy_meV_per_magnetic_atom": 0}]}, "ground_state": {"method": "r²SCAN+rVV10", "program": "dft", "energy_above_hull_meV_per_atom": 3}, "notes_on_the_results": {"notes": ["By their coarse meshes of k-points, the list's energies can be several meV off.", "The magnetic order is undecided, since the lowest states are too close to rank with confidence. One of them has a net moment of 1.0 μB per formula unit, and the values are for another. Spins are opposed in all of the Ce–Ce pairs at 4.12 Å and in all at 5.35 Å. The spins form alternating (112) layers, 3.2 Å apart. The pairs that S bridges at over 140° are Ce–S–Ce at 5.35 Å (142°), all opposed.", "This is the lowest state found from 11 collinear starts. The list's distances and energies, per Ce, are from rougher runs with fewer k-points, on the structure relaxed from parallel spins. With the full k-points, and relaxed only where that promised a gain, this state lies 1.0 meV per Ce below parallel spins. Relaxing this order promised next to no gain, so its structure is the one to which the parallel start relaxed. The gap depends on the order: in r²SCAN+rVV10 and on the same k-points, another state, with a net moment of 1.0 μB per formula unit, has a gap that is 0.09 eV narrower. The list leaves out further states, from −0.1 up."]}}